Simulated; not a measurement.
{"formula": "TlCd2InCl8", "space_group": "C2/m", "property": "Bader charges", "method": {"name": "r²SCAN+rVV10, with Bader's analysis of the density", "program": "our DFT code", "known_error": "In our tests on over 100 crystals, our DFT code's and VASP's mean charges of an element differed by 0.01 e in the median, and by about 0.3 e at most, in perchlorates, where our DFT code's match a calculation with all the electrons."}, "notes": ["A Bader charge is not an oxidation state: in a salt it's usually smaller, and in an alloy it also counts how the atoms share the space.", "Our own script averages the atoms' charges, and gives any maximum of the density on a bond between two like atoms of a non-metal or metalloid to those atoms.", "The values leave out spin–orbit coupling.", "The remaining notes are on the crystal's structure and ground state.", "Without spin–orbit coupling, the gap in r²SCAN+rVV10 of a halide of Tl or Pb is typically about 10% too narrow."], "values": {"mean_charges_e": {"Tl": 0.78, "Cd": 1.22, "In": 1.76, "Cl": -0.62}, "mean_basin_volumes_Å3": {"Tl": 33.4, "Cd": 18.3, "In": 13.6, "Cl": 30.3}}, "structure": {"cell": {"a": 9.619, "b": 7.914, "c": 8.866, "beta": 103.64}, "sites": [["Tl", "2a", 0, 0, 0], ["Cd", "4i", 0.436, 0, 0.7664], ["In", "2c", 0, 0, 0.5], ["Cl", "4i", 0.2605, 0, 0.5003], ["Cl", "4i", 0.324, 0, 0.991], ["Cl", "8j", 0.0509, 0.2201, 0.7141]], "relaxed_in": "r²SCAN+rVV10", "starting_structure": "a calculated one from the Alexandria database"}, "ground_state": {"method": "r²SCAN+rVV10", "program": "our DFT code", "energy_above_hull_meV_per_atom": 82, "magnetic_order": "none"}, "run_times": {"this_property": ["Our DFT code, r²SCAN+rVV10 single point with Bader charges (12 atoms, 128 k-points): 20 s on 16 vCPUs (Intel Xeon)."]}}